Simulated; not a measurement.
{"formula": "KCa12Si4O18(SO4)2F", "space_group": "R-3m", "property": "refractive index and optical absorption", "method": {"name": "r²SCAN by independent particles, moved to HSE06's gap, without excitons, local fields, phonons or spin–orbit coupling", "program": "dft", "known_error": "In our tests on 54 crystals with direct gaps over 1.2 eV, it missed the refractive index measured below the gap by 3% on average, while Abbe numbers were about a quarter too high, and absorption near the edge was often only half the measured."}, "notes": ["The onsets share the error of HSE06's gap. In our tests on 19 crystals other than halides to which it gave over 6 eV, HSE06 missed the measured gap, mostly an edge of absorption, by 0.65 eV on average, and was usually too narrow.", "The remaining notes are on the crystal's structure and ground state.", "The gap in r²SCAN is typically 20 to 30% too narrow, by our tests."], "structure": {"cell": {"a": 7.178, "c": 40.998}, "sites": [["K", "3a", 0, 0, 0], ["Ca", "18h", 0.1544, 0.8456, 0.5337], ["Ca", "18h", 0.1575, 0.8425, 0.3982], ["Si", "6c", 0, 0, 0.0828], ["Si", "6c", 0, 0, 0.2041], ["S", "6c", 0, 0, 0.3233], ["O", "6c", 0, 0, 0.1232], ["O", "6c", 0, 0, 0.2446], ["O", "6c", 0, 0, 0.3597], ["O", "6c", 0, 0, 0.4318], ["O", "18h", 0.1119, 0.8881, 0.6891], ["O", "18h", 0.1256, 0.8744, 0.1921], ["O", "18h", 0.1263, 0.8737, 0.0727], ["F", "3b", 0, 0, 0.5]], "relaxed_in": "r²SCAN", "starting_structure": "a measured one from the Crystallography Open Database"}, "values": {"refractive_index_at_long_wavelengths": 1.67, "electronic_permittivity": 2.78, "refractive_index_at_589_nm": 1.68, "refractive_index_at_589_nm_by_polarisation": {"across c": 1.69, "along c": 1.67}, "birefringence_at_long_wavelengths": 0.015, "birefringence_at_589_nm": 0.015, "abbe_number": 62, "onset_of_direct_absorption_at_1_per_μm_eV": 6.34, "onset_above_band_gap_eV": 0.33, "onset_of_direct_absorption_at_10_per_μm_eV": 7.67, "direct_absorption_at_589_nm_per_μm": 0, "efficiency_of_an_ideal_solar_cell_0.5_μm_thick_by_direct_absorption_percent": 0.0}, "ground_state": {"method": "r²SCAN", "program": "dft", "energy_above_hull_meV_per_atom": 0, "magnetic_order": "none"}, "notes_on_the_results": {"notes": ["Every transition is moved up by 1.04 eV, which makes the least direct gap 6.03 eV, as in HSE06. The band gap in HSE06 is 6.01 eV, and without phonons nothing is absorbed between the two.", "The transition across r²SCAN's least direct gap, at Γ, is forbidden or nearly so: its Kane energy 2|p|²/m is under 0.01 eV. The first transition at that point whose mean Kane energy is 1 eV or more lies 1.22 eV higher.", "Direct absorption that is under 1 per μm, but can still matter in a thick piece, begins at the least direct gap of 6.03 eV.", "Some polarisation reaches 1 per μm at 6.23 eV, and at 7.23 eV all of them do, a spread of 1.00 eV. By axis, it is first reached at 6.23 eV across c and 7.23 eV along c. In between, the strongest absorption falls back to 1.6 per μm, at 7.22 eV.", "Up to 13 eV, the mean ε₂, smoothed by 0.1 eV, has a peak of 3.7 at 10.6 eV."]}, "run_times": {"this_property": ["HSE06 single point with band energies (46 atoms, 16 k-points, bands at 2 k-points): 62 s on 16 vCPUs (AMD EPYC).", "r²SCAN single point with independent-particle optics (46 atoms, 32 k-points, 353 bands, k·p interpolation between the k-points): 3.1 min on 4 vCPUs (AMD EPYC).", "r²SCAN single point with independent-particle optics (46 atoms, 32 k-points, 1 k-point for the optics, 144 empty bands): 21 s on 16 vCPUs (AMD EPYC).", "Together these used 35 vCPU-minutes."]}}